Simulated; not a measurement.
{"material": "amorphous Ho₀.₉Si₀.₁O₁.₅₅ on GaN", "family": "amorphous insulators on GaN and silicon carbide", "design": {"channel": "GaN", "host": "Ho", "guest": "Si", "share": 0.1, "nitrogen": 0}, "what": "one cell of amorphous Ho₀.₉Si₀.₁O₁.₅₅", "formula": "Ho36O62Si4", "method": "Quenched from the melt with the learned potential PET-MAD, which also gave the vibrations, and relaxed with its cell in r²SCAN (our DFT code). The gap with vibrations is from one snapshot, so its difference from the gap at rest is noisy. A gap is at Γ. It passes over one filled level for every 20 anions, and up to as many empty ones that are spread over fewer than ten atoms. The optical permittivity is from r²SCAN in VASP.", "check_against_measurements": {"summary": "Barriers for holes were compared with 18 photoemission values from three groups, mostly of simple oxides on GaN. A change of insulator within one group's values was 0.63 eV off, against 1.03 eV for predicting no change, but among the metal oxides alone it was hardly better than predicting no change. Barriers for electrons failed the same check (1.6 eV off, no better than no change), and oxynitrides, the interface's own dipole and the other properties are unchecked.", "properties": {"barrier for holes": {"bar": "missed, with an error in a change of 0.63 eV, where 0.5 was allowed and predicting no change gives 1.03", "least_change_taken_as_resolved": "0.65 eV"}}, "failed": {"barrier for electrons": "an error in a change of 1.63 eV, against a bar of 0.50 and 1.60 for predicting no change"}}, "known_limit": "Against 12 measured cases on GaN and SiC, ten of this method's conduction edges were within about 0.8 eV, as often high as low. MgO's was about 3 eV too low, and that of an oxide of Al and Ti 1.5 eV too high. So a change in the barrier for electrons between insulators was no better than predicting none. Where our DFT code holds a lanthanide's 4f shell in the core, it uses pslibrary's PAW files with an added f projector. That projector was set by agreement with VASP, so a repeat in VASP isn't wholly independent.", "caveats": ["The learned potential treated Ho as Y. DFT has Ho with its 4f shell in the core, so the edges leave out any 4f levels.", "By our own rule, a cell is partly crystallised if its cations' strongest Bragg peak is over half a perfect crystal's. Glassy ones have 0.15 to 0.4 of it, and some lie between.", "The hybrid's gaps of these glasses can miss those of real films by about 2 eV either way. Silica's is 9.9 eV against a measured 8.9 (Afanas'ev and Stesmans, 2000), and MgO's barriers on GaN are 2.3 eV for holes and 0.1 for electrons, against a measured 1.2 and 2.8 (Supardan and colleagues, 2019)."], "quench_ps": 13.8, "partly_crystallised": false, "density_g_cm3": 8.202, "optical_permittivity_zz": 3.716, "gap_ev": {"r2scan": 4.387, "hse06": 5.388, "dielectric_dependent_pbe0": 6.298, "dielectric_dependent_pbe0_with_vibrations": 5.748}, "cations": {"Ho": {"anions_around": 6.472, "median_bond_angstrom": 2.272}, "Si": {"anions_around": 4.0, "median_bond_angstrom": 1.637}}, "largest_force_left_ev_angstrom": 0.016, "structure_from_learned_potential": {"lattice_angstrom": [[11.393, 0.0, 0.0], [0.0, 11.393, 0.0], [0.0, 0.0, 11.393]], "sites_fractional": [["Si", 0.0629, 0.0576, 0.8393], ["O", 0.9947, 0.166, 0.7723], ["Ho", 0.0158, 0.1501, 0.1556], ["O", 0.9067, 0.8766, 0.4465], ["Ho", 0.7736, 0.9831, 0.0308], ["O", 0.8807, 0.3777, 0.2917], ["O", 0.8978, 0.988, 0.1781], ["O", 0.7787, 0.3585, 0.8107], ["O", 0.6558, 0.753, 0.3944], ["Ho", 0.5361, 0.039, 0.2798], ["Ho", 0.3255, 0.4045, 0.5062], ["Ho", 0.862, 0.2167, 0.8999], ["O", 0.6936, 0.0138, 0.3908], ["O", 0.2662, 0.8987, 0.6321], ["Ho", 0.2803, 0.6974, 0.5451], ["O", 0.8911, 0.7373, 0.1881], ["O", 0.6694, 0.827, 0.9504], ["Ho", 0.5692, 0.1868, 0.985], ["Ho", 0.0319, 0.8743, 0.0868], ["O", 0.1002, 0.5355, 0.1932], ["O", 0.1252, 0.6038, 0.9424], ["O", 0.3794, 0.6845, 0.7126], ["Ho", 0.0304, 0.5482, 0.6008], ["Si", 0.5227, 0.3373, 0.3493], ["Ho", 0.5059, 0.8213, 0.0613], ["O", 0.157, 0.2963, 0.1748], ["Ho", 0.7951, 0.4033, 0.4687], ["Ho", 0.525, 0.6193, 0.3177], ["O", 0.7467, 0.1808, 0.0724], ["O", 0.7272, 0.0736, 0.8599], ["O", 0.3932, 0.6895, 0.9591], ["O", 0.5108, 0.042, 0.6343], ["O", 0.7515, 0.997, 0.6275], ["O", 0.9786, 0.3734, 0.5517], ["Ho", 0.2864, 0.0264, 0.0182], ["Ho", 0.0582, 0.8825, 0.583], ["O", 0.1388, 0.6947, 0.6858], ["Ho", 0.6463, 0.1624, 0.6844], ["Ho", 0.3467, 0.324, 0.1543], ["Ho", 0.7632, 0.3654, 0.1425], ["Ho", 0.7601, 0.8725, 0.7759], ["O", 0.376, 0.1984, 0.0121], ["Ho", 0.252, 0.6543, 0.0928], ["O", 0.947, 0.3012, 0.0473], ["O", 0.2006, 0.0941, 0.8514], ["Ho", 0.7738, 0.6841, 0.0407], ["Ho", 0.2699, 0.8967, 0.2923], ["Ho", 0.0439, 0.6776, 0.3204], ["Ho", 0.3224, 0.8376, 0.8126], ["O", 0.4316, 0.4602, 0.8012], ["O", 0.1802, 0.8454, 0.9511], ["O", 0.4339, 0.5819, 0.5005], ["O", 0.4363, 0.9458, 0.4167], ["O", 0.4939, 0.3008, 0.4828], ["O", 0.1578, 0.7994, 0.4344], ["O", 0.3207, 0.4713, 0.0416], ["O", 0.8246, 0.5002, 0.9971], ["O", 0.6976, 0.5366, 0.5679], ["O", 0.2272, 0.0625, 0.392], ["O", 0.9109, 0.5551, 0.7857], ["O", 0.1604, 0.5486, 0.4378], ["O", 0.9032, 0.7729, 0.676], ["Ho", 0.7877, 0.7014, 0.5362], ["Ho", 0.2605, 0.5465, 0.8101], ["O", 0.6729, 0.5691, 0.8469], ["Ho", 0.3439, 0.27, 0.825], ["O", 0.1722, 0.3631, 0.8547], ["O", 0.5761, 0.3642, 0.0583], ["Si", 0.1205, 0.1465, 0.4285], ["Si", 0.7981, 0.4937, 0.8505], ["O", 0.2962, 0.2313, 0.644], ["O", 0.0659, 0.0933, 0.5516], ["O", 0.6463, 0.9301, 0.1633], ["O", 0.6043, 0.637, 0.1222], ["O", 0.1528, 0.0147, 0.156], ["O", 0.1492, 0.778, 0.1965], ["O", 0.5304, 0.2337, 0.8156], ["O", 0.2041, 0.4625, 0.6462], ["O", 0.5036, 0.2268, 0.2581], ["O", 0.4018, 0.9655, 0.164], ["Ho", 0.5115, 0.5217, 0.9736], ["Ho", 0.3402, 0.0573, 0.5612], ["O", 0.7564, 0.2316, 0.54], ["O", 0.3902, 0.7227, 0.2317], ["O", 0.0043, 0.1641, 0.3486], ["O", 0.9176, 0.5913, 0.4494], ["Ho", 0.8509, 0.0804, 0.4838], ["O", 0.8931, 0.8219, 0.949], ["Ho", 0.0231, 0.7355, 0.835], ["Ho", 0.0656, 0.3975, 0.3312], ["Ho", 0.5485, 0.5892, 0.6774], ["Ho", 0.7888, 0.8671, 0.2935], ["O", 0.0397, 0.9367, 0.7703], ["O", 0.1784, 0.2779, 0.4466], ["O", 0.4126, 0.4277, 0.3114], ["O", 0.6408, 0.7697, 0.6598], ["Ho", 0.0907, 0.4265, 0.0252], ["O", 0.9904, 0.0573, 0.9669], ["O", 0.4315, 0.943, 0.9235], ["Ho", 0.107, 0.2807, 0.6643], ["Ho", 0.5953, 0.9094, 0.5293], ["O", 0.6417, 0.4123, 0.3226]]}, "structure_after_r2scan": {"lattice_angstrom": [[11.209, -0.611, -0.221], [-0.611, 11.397, 0.474], [-0.221, 0.474, 11.215]], "sites_fractional": [["Si", 0.0324, 0.0527, 0.8233], ["O", 0.9572, 0.1515, 0.7487], ["Ho", 0.0385, 0.1468, 0.1093], ["O", 0.9035, 0.8903, 0.4831], ["Ho", 0.7667, 0.0255, 0.0285], ["O", 0.8951, 0.3938, 0.3133], ["O", 0.9054, 0.9922, 0.1664], ["O", 0.7038, 0.3829, 0.8791], ["O", 0.6574, 0.7545, 0.3955], ["Ho", 0.5601, 0.0488, 0.2633], ["Ho", 0.3214, 0.3966, 0.4873], ["Ho", 0.8503, 0.2859, 0.8117], ["O", 0.702, 0.0152, 0.4145], ["O", 0.2481, 0.9568, 0.6533], ["Ho", 0.2738, 0.6557, 0.5267], ["O", 0.8943, 0.7476, 0.2265], ["O", 0.6986, 0.8499, 0.9605], ["Ho", 0.5771, 0.2386, 0.9638], ["Ho", 0.0268, 0.872, 0.0931], ["O", 0.0877, 0.535, 0.156], ["O", 0.1412, 0.608, 0.915], ["O", 0.4069, 0.702, 0.675], ["Ho", 0.0135, 0.5555, 0.6658], ["Si", 0.5162, 0.3088, 0.3614], ["Ho", 0.5119, 0.836, 0.0584], ["O", 0.1575, 0.3094, 0.1276], ["Ho", 0.8057, 0.3934, 0.4914], ["Ho", 0.5172, 0.6282, 0.3113], ["O", 0.6834, 0.1687, 0.1256], ["O", 0.7151, 0.142, 0.875], ["O", 0.4006, 0.7064, 0.9329], ["O", 0.4846, 0.9837, 0.6431], ["O", 0.7296, 0.9659, 0.674], ["O", 0.9462, 0.3758, 0.641], ["Ho", 0.2999, 0.0262, 0.9931], ["Ho", 0.0916, 0.8794, 0.5608], ["O", 0.164, 0.712, 0.6811], ["Ho", 0.6167, 0.118, 0.7079], ["Ho", 0.3571, 0.3262, 0.143], ["Ho", 0.7491, 0.3482, 0.1777], ["Ho", 0.7821, 0.8119, 0.7916], ["O", 0.377, 0.2154, 0.9974], ["Ho", 0.2475, 0.6632, 0.0808], ["O", 0.9298, 0.2736, 0.999], ["O", 0.1689, 0.1177, 0.8421], ["Ho", 0.7772, 0.6962, 0.0748], ["Ho", 0.2759, 0.9006, 0.2819], ["Ho", 0.0456, 0.6439, 0.314], ["Ho", 0.3711, 0.86, 0.7685], ["O", 0.4415, 0.4703, 0.8083], ["O", 0.1926, 0.8548, 0.9553], ["O", 0.4392, 0.5698, 0.4938], ["O", 0.4342, 0.9559, 0.4081], ["O", 0.4746, 0.2638, 0.495], ["O", 0.1626, 0.7757, 0.4274], ["O", 0.3338, 0.495, 0.0478], ["O", 0.8127, 0.5068, 0.055], ["O", 0.7006, 0.5182, 0.5628], ["O", 0.1838, 0.0258, 0.4128], ["O", 0.9113, 0.4916, 0.8452], ["O", 0.1865, 0.5155, 0.3893], ["O", 0.915, 0.7122, 0.6953], ["Ho", 0.8007, 0.6932, 0.5295], ["Ho", 0.2815, 0.568, 0.8041], ["O", 0.7057, 0.6145, 0.8787], ["Ho", 0.337, 0.2866, 0.8129], ["O", 0.1655, 0.3807, 0.8365], ["O", 0.5615, 0.3834, 0.083], ["Si", 0.1124, 0.1442, 0.4044], ["Si", 0.7853, 0.5029, 0.9101], ["O", 0.2819, 0.2513, 0.6286], ["O", 0.0453, 0.1415, 0.5309], ["O", 0.6567, 0.9243, 0.173], ["O", 0.5933, 0.6526, 0.1289], ["O", 0.1708, 0.0168, 0.1406], ["O", 0.1503, 0.7691, 0.193], ["O", 0.5, 0.2218, 0.7843], ["O", 0.2084, 0.4907, 0.6267], ["O", 0.4658, 0.2077, 0.2727], ["O", 0.4137, 0.9702, 0.1486], ["Ho", 0.5131, 0.5462, 0.9845], ["Ho", 0.3521, 0.0823, 0.5361], ["O", 0.7551, 0.2198, 0.6007], ["O", 0.3905, 0.7319, 0.2217], ["O", 0.0149, 0.17, 0.299], ["O", 0.9407, 0.5853, 0.4852], ["Ho", 0.8502, 0.0665, 0.5555], ["O", 0.9213, 0.7679, 0.9562], ["Ho", 0.0652, 0.7644, 0.8377], ["Ho", 0.0832, 0.3805, 0.2849], ["Ho", 0.5512, 0.5736, 0.6599], ["Ho", 0.8021, 0.8941, 0.3083], ["O", 0.0075, 0.9374, 0.745], ["O", 0.2122, 0.2604, 0.389], ["O", 0.4404, 0.4221, 0.3142], ["O", 0.6623, 0.7391, 0.6497], ["Ho", 0.0684, 0.4319, 0.9909], ["O", 0.9711, 0.0237, 0.9529], ["O", 0.4525, 0.9617, 0.9103], ["Ho", 0.101, 0.2786, 0.6704], ["Ho", 0.588, 0.8848, 0.5312], ["O", 0.6583, 0.3472, 0.3483]]}, "run_times": ["r²SCAN and HSE06 on the channel's crystal in our DFT code (4 atoms): 11 s on 16 vCPUs (Intel Xeon).", "melt, quench and vibrations of the glass with PET-MAD, 6 runs (102 atoms): 1,659 to 2,259 s each on 4 vCPUs (AMD EPYC).", "r²SCAN relaxation of the glass in our DFT code, 6 runs (102 atoms): 188 to 782 s each on 16 vCPUs (AMD EPYC, Intel Xeon).", "levels of the glass in our DFT code, once with HSE06 and twice with dielectric-dependent PBE0, 6 runs (102 atoms): 270 to 829 s each on 16 vCPUs (AMD EPYC, Intel Xeon).", "melt and quench of the insulator on the channel with PET-MAD, 10 runs (279 atoms): 706 to 2,506 s each on 16 vCPUs (AMD EPYC, Intel Xeon).", "r²SCAN relaxation of the stack in our DFT code, 10 runs (369 atoms): 533 to 1,353 s each on 16 vCPUs (AMD EPYC, Intel Xeon)."]}